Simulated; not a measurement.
{"formula": "Zr3Au2Al4", "space_group": "C2/m", "property": "electric field gradients and quadrupole couplings", "method": {"name": "r²SCAN", "program": "dft", "known_error": "These runs use's own PAW data, which differ from the ground state's."}, "notes": ["The gradients are for atoms at rest. Vzz is the tensor's principal value of largest size. A coupling is the size of eQVzz/h, for the isotope's tabulated quadrupole moment Q (Stone, IAEA, INDC(NDS)-0833, 2021). A site's number counts its element's sites in the structure's order.", "Spin–orbit coupling is left out, which can move the gradients at and beside Au. In our tests it moved some heavy elements' by next to nothing, and Bi's in Bi₂Se₃ by over half."], "structure": {"cell": {"a": 10.016, "b": 4.429, "c": 8.336, "beta": 116.99}, "sites": [["Zr", "2a", 0, 0, 0], ["Zr", "4i", 0.3465, 0, 0.322], ["Au", "4i", 0.3691, 0, 0.7064], ["Al", "4i", 0.0736, 0, 0.4031], ["Al", "4i", 0.2745, 0, 0.9394]], "relaxed_in": "r²SCAN", "starting_structure": "a calculated one from the Alexandria database"}, "values": {"sites": {"Zr1": {"Vzz_1e21_V_per_m2": -10.8, "asymmetry": 0.11, "isotope": "91Zr", "quadrupole_coupling_size_MHz": 46.0, "highest_NQR_line_MHz": 13.8}, "Zr2": {"Vzz_1e21_V_per_m2": -10.7, "asymmetry": 0.15, "isotope": "91Zr", "quadrupole_coupling_size_MHz": 45.5, "highest_NQR_line_MHz": 13.6}, "Au": {"Vzz_1e21_V_per_m2": 12.6, "asymmetry": 0.06, "Vzz_axis": "at 79° to its shortest bond (to Al)", "isotope": "197Au", "quadrupole_coupling_size_MHz": 166, "highest_NQR_line_MHz": 83.1}, "Al1": {"Vzz_1e21_V_per_m2": 2.79, "asymmetry": 0.59, "isotope": "27Al", "quadrupole_coupling_size_MHz": 9.88, "highest_NQR_line_MHz": 2.8}, "Al2": {"Vzz_1e21_V_per_m2": 2.13, "asymmetry": 0.57, "isotope": "27Al", "quadrupole_coupling_size_MHz": 7.55, "highest_NQR_line_MHz": 2.15}}}, "ground_state": {"method": "r²SCAN", "program": "dft", "energy_above_hull_meV_per_atom": 50, "magnetic_order": "none"}, "notes_on_the_results": {"notes": ["By Löwdin's projections in the DFT code, Au's d orbitals hold 9.51 electrons, and dxy + dx²−y² − (dxz + dyz)/2 − dz² is −0.06, with z along the axis of Vzz. These counts move charge from anions to cations, so they compare only between sites with like neighbours, and to about 0.03 electron. A positive imbalance makes Vzz more positive, but uneven p orbitals, which aren't counted, often outweigh it.", "The gradient at Au is less sure than the known error says. Those of linear gold(I) were 11 to 38% too small, and those of square-planar gold(III) up to 1.9 mm/s off, most of all where the measured one is near zero.", "At Zr1, Zr2, Al1 and Al2, a coarser mesh of k-points may change the gradient by up to a quarter, or by 0.04 × 10²¹ V/m² where it is small."]}, "run_times": {"this_property": ["r²SCAN single point with electric field gradients (9 atoms, 2,700 k-points): 31 s on 16 vCPUs (Intel Xeon).", "r²SCAN single point with electric field gradients on a coarser k-mesh as a check (9 atoms, 1,176 k-points): 45 s on 4 vCPUs (Intel Xeon).", "r²SCAN single point (9 atoms, 576 k-points): 14 s on 16 vCPUs (AMD EPYC).", "Together these used 15 vCPU-minutes."]}}